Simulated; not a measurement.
{"formula": "Pb5Zr2Ti3O15", "space_group": "Pmm2", "property": "large polarons", "method": {"name": "r²SCAN, by Fröhlich's model and Feynman's solution of it, from the band masses, the Born charges and the vibrations at Γ", "program": "dft", "known_error": "In our tests on six simple semiconductors and halides, the electrons' coupling lay within 20% of the value that follows from measurements in five (listed by Devreese, arXiv:cond-mat/0004497) and was half of it in CuCl (whose measured phonon we took from memory), and holes, edges of d or f bands and compounds of Pb, Bi or Po weren't tested."}, "notes": ["Spin–orbit coupling is left out. Where an edge is made of the levels of Pb, other than s levels, it can change that carrier's mass severalfold, and the other values change with the mass.", "Masses are in electron masses, at the polar phonons' energy from each band edge, and α is the Fröhlich coupling. The model leaves out short-range forces, which can trap a carrier whatever its α.", "Here k is in the reciprocal vectors of the cell that is given.", "The remaining notes are on the crystal's structure and ground state.", "The gap in r²SCAN is typically 20 to 30% too narrow, by our tests."], "caution": "Some of these results are doubtful; see the notes after them.", "structure": {"cell": {"a": 3.986, "b": 19.749, "c": 4.356}, "sites": [["Pb", "1a", 0, 0, 0], ["Pb", "2g", 0, 0.2096, -0.0001], ["Pb", "2g", 0, 0.4034, -0.0016], ["Zr", "2h", 0.5, 0.1049, 0.4406], ["Ti", "1d", 0.5, 0.5, 0.447], ["Ti", "2h", 0.5, 0.3066, 0.4475], ["O", "1b", 0, 0.5, 0.3573], ["O", "1c", 0.5, 0, 0.3588], ["O", "1d", 0.5, 0.5, 0.8467], ["O", "2g", 0, 0.1051, 0.3404], ["O", "2g", 0, 0.3064, 0.3561], ["O", "2h", 0.5, 0.1039, 0.89], ["O", "2h", 0.5, 0.2108, 0.3495], ["O", "2h", 0.5, 0.3062, 0.8479], ["O", "2h", 0.5, 0.4034, 0.3455]], "relaxed_in": "r²SCAN", "starting_structure": "a calculated one from the Materials Project"}, "values": {"electron_frohlich_coupling": null, "electron_polaron_binding_meV": null, "electron_polaron_mass_m_e": null, "hole_frohlich_coupling": null, "hole_polaron_binding_meV": null, "hole_polaron_mass_m_e": null, "mean_longitudinal_polar_phonon_meV": 51}, "ground_state": {"method": "r²SCAN", "program": "dft", "energy_above_hull_meV_per_atom": 27, "magnetic_order": "none"}, "notes_on_the_results": {"notes": ["ε∞ is 5.81 and ε₀ is too large to be sure of, and 1/ε∞ − 1/ε₀, as a mean over directions, is 0.164. The longitudinal polar modes that screen most lie between 14 and 97 meV. One mean stands for them only roughly.", "Electrons, at the zone-boundary point k = (0, 0, 0.5): the conductivity mass is 0.96, and α uses ⟨√m⟩² = 6.0. Summed over the polar modes, α is 7.01, and with a mean phonon of 51 meV the length √(ħ/2mω) is 3.5 Å. The polaron is bound by 412 meV, and its mass is 5.5. With the band's anisotropy, the coupling is taken to add to the polaron's mass as α = 5.72 would in a round band. By direction and band, the masses run from about 1.2 to 33 or more, so one mass stands for them only roughly. The polaron's binding and mass are unsure, since so strongly coupled a carrier may well trap itself and hop, which a large polaron's model doesn't describe. None of these numbers for the electrons counts as a value, since in some directions their band turns back short of the energy at which its mass is fitted, which can make the conductivity mass several times too light, and since in r²SCAN another valley at Γ, or a flat stretch of the band, lies within 0.05 eV of their edge, and the model leaves that out.", "Holes, at the zone-boundary point k = (0, 0.5, 0): the conductivity mass is 0.58, and α uses ⟨√m⟩² = 0.62. Summed over the polar modes, α is 2.28, and with a mean phonon of 50 meV the length √(ħ/2mω) is 11.1 Å. The polaron is bound by 119 meV, and its mass is 0.94. By direction and band, the masses run from about 0.35 to 1.1 or more, so one mass stands for them only roughly. None of these numbers for the holes counts as a value, since in r²SCAN another valley at a point near k = (0.5, 0, 0), or a flat stretch of the band, lies within 0.05 eV of their edge, and the model leaves that out.", "The lowest vibration at Γ, at 15 cm⁻¹, is too near zero to tell whether the crystal would distort.", "The stiffness against its softest strain is too small, or too uncertain, to tell whether the structure is mechanically stable."]}, "run_times": {"this_property": ["r²SCAN DFPT Γ-point phonons, permittivity and Born charges with their ground state (25 atoms, 40 k-points, further k-points of its own for the field's response): 2.0 min on 16 vCPUs (AMD EPYC).", "r²SCAN DFPT Γ-point phonons with their ground state (25 atoms, 180 k-points): 5.2 min on 16 vCPUs (AMD EPYC).", "r²SCAN single point with band energies, 2 runs (25 atoms, 30 k-points, bands at 56 k-points): 16 to 20 s each on 16 vCPUs (AMD EPYC).", "r²SCAN single point with band energies, 5 runs (25 atoms, 30 k-points): from 31 s (bands at 10 k-points) to 42 s (bands at 12 k-points) on 4 vCPUs (AMD EPYC), summing to 3.0 min.", "Together these used 2.3 vCPU-hours."]}}